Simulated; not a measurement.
{"material": "R-3m PtCoO₂(0001) on Pnma Ni₂Si(001)", "family": "joints between two conductors", "design": {"substrate": "Ni2Si", "film": "PtCoO2", "fit": 1}, "method": "One abrupt interface between two stoichiometric slabs in vacuum, at 0 K, with the film strained to the substrate. Indices are on the axes of each space group's standard setting. Each crystal was relaxed beforehand in r²SCAN+rVV10 in VASP. The learned potential PET-MAD ranked its faces and endings, and with D3 chose the arrangement, and but for magnetic metals and some other magnets set the film's thinning and inner displacements and each slab's far face, which DFT holds as they are. r²SCAN+rVV10 in our DFT code (PAW, 480 eV, dipole correction) relaxed up to 6 Å on each side of the interface, and the same atoms of each slab alone, for up to three pairs of endings. The values are those of the pair with the highest work of separation less the cost of its two cuts, which is the potential's less what the bare slabs gain in DFT.", "check_against_measurements": {"summary": "The works were compared with published values for 30 pairs. The 6 pairs of solid elements, whose values rest on estimated surface energies, were 0.27 J/m² off (root mean square), but the 24 of a metal on a carbide, nitride or boride, mostly measured as liquid drops and then raised by 28% (the median by which the solid metals' calculated surface energies exceed their liquids' measured surface tensions), were 1.3 J/m² too high on average, and their differences hardly beat predicting none (1.15 against 1.26 J/m²). The work functions of 41 faces, nearly all of elements, were 0.31 eV off, and 0.11 eV too low on average. Works between other compounds, and the distance, are unchecked. About a fifth of the library was added after this comparison: most of its magnets, ordered alloys and semimetals, every crystal of over 24 atoms, and those with Pr, Nd or a noble gas.", "properties": {"work of separation": {"bar": "missed, with an error in a change of 1.18 J/m², against a bar of 0.45 and 1.44 for predicting no change", "least_change_taken_as_resolved": "1.45 J/m²"}, "contact potential": {"bar": "missed, with an error in a change of 0.41 eV, against a bar of 0.30 and 0.82 for predicting no change", "least_change_taken_as_resolved": "0.45 eV"}}}, "warnings": ["Nothing tests how far the two crystals would react in time, or whether this interface could be grown. Other faces, endings or oxygen contents can give very different values."], "caution": "Some of these results are doubtful; see the notes after them.", "substrate": {"formula": "Ni2Si", "space_group": "Pnma", "lattice_lengths_A": [4.913, 3.698, 6.996], "face": "(001)", "cells_in_the_ending": 1, "outer_planes_before_relaxing": "Si, Ni at 0.4 Å, Ni at 1.2 Å, Si at 1.6 Å", "on_the_relaxed_bare_face": "each element's outermost atom lies at a depth of 0.0 Å for Si and 0.3 Å for Ni", "bare_work_function_eV": 4.99}, "film": {"formula": "PtCoO2", "space_group": "R-3m", "lattice_lengths_A": [2.815, 2.815, 17.819], "face": "(0001)", "cells_in_the_ending": 1, "outer_planes_before_relaxing": "Pt, O at 2.0 Å, Co at 3.0 Å", "on_the_relaxed_bare_face": "each element's outermost atom lies at a depth of 0.0 Å for Pt, 2.0 Å for O and 3.0 Å for Co", "note": "The lattice lengths are the unstrained crystal's, and the bare levels the strained film's.", "bare_work_function_eV": 5.3}, "fit": "8 cells of PtCoO₂(0001) on 3 of Ni₂Si(001), with [10-10] along [100], in 54.5 Å² and 136 atoms; the film is strained by +0.8% and −1.5% in the plane and +0.3% along its normal", "values": {"work_of_separation_J_per_m2": 5.71, "shortest_distance_across_A": 2.28, "contact_potential_eV": 0.31}, "standard_errors": {}, "definitions": {"work_of_separation_J_per_m2": "The energy to part the interface into two relaxed slabs, with the film still strained.", "shortest_distance_across_A": "The shortest distance between an atom of the substrate and one of the film.", "contact_potential_eV": "The film's work function less the substrate's, on the bare faces that join."}, "search": ["the learned potential PET-MAD, with D3's dispersion, relaxed 96 placings of 6 pairs of endings, and has a work of separation of 5.65 J/m² for this one", "Ni₂Si ends, before relaxing and in one cell of its face, in Si, Ni at 0.4 Å, Ni at 1.2 Å, Si at 1.6 Å", "PtCoO₂ ends, before relaxing and in one cell of its face, in Pt, O at 2.0 Å, Co at 3.0 Å"], "other_endings": ["in the same DFT with Ni₂Si ending in Ni, Si at 0.4 Å, Ni at 1.0 Å, Ni at 1.6 Å, which ranks 0.23 J/m² behind: contact potential +0.73 eV and work of separation 5.43 J/m², with a bare work function of 4.57 eV for Ni₂Si and Pt–Si nearest across (its joined cell's furthest atom, of Pt, moved 0.30 Å)", "in the same DFT with Ni₂Si ending in Ni, Si at 0.6 Å, Ni at 1.0 Å, Ni at 1.9 Å, which ranks 0.44 J/m² behind: contact potential +0.56 eV and work of separation 5.23 J/m², with a bare work function of 4.74 eV for Ni₂Si and Pt–Si nearest across (its joined cell's furthest atom, of Si, moved 0.49 Å)"], "bonding": "shortest distance across 2.28 Å (Pt–Si, the film's atom first); contacts within 1.17 times their covalent radii and 0.7 Å of both atoms' shortest: Pt–Si 22.0 per nm² at 2.28–2.88 Å, Pt–Ni 22.0 per nm² at 2.45–2.83 Å", "structure": {"cell_A": [[0.0, 4.913, 0.0], [-11.094, 0.0, 0.0], [0.0, 0.0, 38.4]], "symbols": "Ni Ni Si Ni Ni Si Ni Ni Si Ni Ni Si Ni Ni Si Ni Ni Si Ni Ni Si Ni Ni Si Ni Ni Si Ni Ni Si Ni Ni Si Ni Ni Si Ni Ni Si Ni Ni Si Ni Ni Si Ni Ni Si Ni Ni Si Ni Ni Si Ni Ni Si Ni Ni Si Ni Ni Si Ni Ni Si Ni Ni Si Ni Ni Si O Co O Pt O Co O Pt O Co O Pt O Co O Pt O Co O Pt O Co O Pt O Co O Pt O Co O Pt O Co O Pt O Co O Pt O Co O Pt O Co O Pt O Co O Pt O Co O Pt O Co O Pt O Co O Pt", "substrate_atoms": 72, "positions_from_the_learned_potential_A": [[-4.62, 0.11, 6.91], [-4.62, 2.61, 7.37], [-6.47, 1.34, 7.68], [-6.47, 4.01, 8.23], [-4.62, 0.78, 9.16], [-4.62, 3.42, 9.47], [-6.47, 2.18, 10.12], [-6.47, 4.64, 10.71], [-4.62, 0.97, 11.39], [-4.62, 3.26, 11.75], [-6.47, 1.62, 12.58], [-6.47, 3.89, 12.96], [-4.62, 0.21, 13.61], [-4.62, 2.67, 14.22], [-6.47, 1.44, 14.85], [-6.47, 4.07, 15.23], [-4.62, 0.82, 16.05], [-4.61, 3.45, 16.45], [-6.47, 2.21, 17.08], [-6.47, 4.66, 17.64], [-4.64, 0.94, 18.32], [-4.66, 3.24, 18.75], [-6.47, 1.59, 19.47], [-6.47, 4.08, 19.87], [-0.92, 0.11, 6.91], [-0.93, 2.61, 7.37], [-2.77, 1.34, 7.68], [-2.77, 4.01, 8.23], [-0.92, 0.78, 9.16], [-0.92, 3.42, 9.47], [-2.77, 2.18, 10.12], [-2.77, 4.64, 10.71], [-0.92, 0.97, 11.39], [-0.92, 3.26, 11.75], [-2.77, 1.62, 12.58], [-2.77, 3.89, 12.96], [-0.92, 0.21, 13.61], [-0.92, 2.67, 14.22], [-2.76, 1.45, 14.87], [-2.76, 4.07, 15.24], [-0.92, 0.82, 16.1], [-0.92, 3.45, 16.52], [-2.77, 2.23, 17.11], [-2.77, 4.68, 17.69], [-0.92, 1.01, 18.4], [-0.92, 3.3, 18.88], [-2.85, 1.62, 19.51], [-2.94, 4.1, 19.9], [-8.32, 0.11, 6.91], [-8.32, 2.61, 7.37], [-10.17, 1.34, 7.68], [-10.17, 4.01, 8.23], [-8.32, 0.78, 9.16], [-8.32, 3.42, 9.47], [-10.17, 2.18, 10.12], [-10.17, 4.64, 10.71], [-8.32, 0.97, 11.39], [-8.32, 3.26, 11.75], [-10.17, 1.62, 12.58], [-10.17, 3.89, 12.96], [-8.32, 0.21, 13.61], [-8.32, 2.67, 14.22], [-10.18, 1.45, 14.87], [-10.19, 4.07, 15.24], [-8.32, 0.82, 16.05], [-8.32, 3.45, 16.45], [-10.17, 2.23, 17.11], [-10.17, 4.67, 17.69], [-8.3, 0.94, 18.32], [-8.28, 3.23, 18.75], [-10.09, 1.62, 19.51], [-9.99, 4.1, 19.9], [-10.63, 4.51, 31.49], [-9.25, 0.43, 30.62], [-7.86, 1.26, 29.62], [-7.86, 1.25, 27.64], [-7.85, 1.25, 25.64], [-10.65, 4.54, 24.68], [-9.23, 0.45, 23.74], [-9.27, 0.51, 21.65], [-2.31, 4.51, 31.49], [-0.93, 0.43, 30.62], [-10.63, 1.26, 29.62], [-10.64, 1.25, 27.64], [-10.62, 1.25, 25.65], [-2.3, 4.54, 24.68], [-0.93, 0.45, 23.74], [-0.93, 0.4, 20.8], [-0.93, 2.06, 31.49], [-10.64, 2.88, 30.62], [-9.25, 3.71, 29.62], [-9.25, 3.7, 27.64], [-9.24, 3.7, 25.64], [-0.93, 2.06, 24.69], [-10.65, 2.91, 23.73], [-10.67, 2.8, 21.66], [-5.09, 4.51, 31.49], [-3.7, 0.43, 30.62], [-2.31, 1.26, 29.62], [-2.32, 1.25, 27.64], [-2.32, 1.25, 25.65], [-5.09, 4.53, 24.68], [-3.72, 0.44, 23.74], [-3.68, 0.51, 21.65], [-3.7, 2.06, 31.49], [-2.31, 2.88, 30.62], [-0.93, 3.71, 29.62], [-0.93, 3.7, 27.64], [-0.93, 3.71, 25.65], [-3.71, 2.08, 24.68], [-2.29, 2.91, 23.73], [-2.28, 2.8, 21.67], [-7.86, 4.51, 31.49], [-6.47, 0.43, 30.62], [-5.09, 1.26, 29.62], [-5.09, 1.25, 27.64], [-5.09, 1.25, 25.64], [-7.86, 4.53, 24.68], [-6.47, 0.45, 23.74], [-6.48, 0.55, 21.68], [-6.47, 2.06, 31.49], [-5.09, 2.88, 30.62], [-3.7, 3.71, 29.62], [-3.7, 3.7, 27.64], [-3.7, 3.7, 25.64], [-6.48, 2.08, 24.66], [-5.08, 2.91, 23.68], [-5.05, 2.96, 21.45], [-9.25, 2.06, 31.49], [-7.86, 2.88, 30.62], [-6.47, 3.71, 29.62], [-6.48, 3.7, 27.64], [-6.47, 3.7, 25.64], [-9.24, 2.08, 24.68], [-7.87, 2.91, 23.68], [-7.91, 2.97, 21.45]], "relaxed_positions_A": [[-4.62, 0.11, 6.91], [-4.62, 2.61, 7.37], [-6.47, 1.34, 7.68], [-6.47, 4.01, 8.23], [-4.62, 0.78, 9.16], [-4.62, 3.42, 9.47], [-6.47, 2.18, 10.12], [-6.47, 4.64, 10.71], [-4.62, 0.97, 11.39], [-4.62, 3.26, 11.75], [-6.47, 1.62, 12.58], [-6.47, 3.89, 12.96], [-4.62, 0.21, 13.61], [-4.62, 2.67, 14.22], [-6.47, 1.41, 14.84], [-6.47, 4.06, 15.23], [-4.62, 0.83, 16.05], [-4.62, 3.48, 16.46], [-6.47, 2.24, 17.05], [-6.47, 4.7, 17.67], [-4.64, 1.01, 18.31], [-4.68, 3.27, 18.75], [-6.47, 1.64, 19.5], [-6.47, 4.12, 19.88], [-0.92, 0.11, 6.91], [-0.93, 2.61, 7.37], [-2.77, 1.34, 7.68], [-2.77, 4.01, 8.23], [-0.92, 0.78, 9.16], [-0.92, 3.42, 9.47], [-2.77, 2.18, 10.12], [-2.77, 4.64, 10.71], [-0.92, 0.97, 11.39], [-0.92, 3.26, 11.75], [-2.77, 1.62, 12.58], [-2.77, 3.89, 12.96], [-0.92, 0.21, 13.61], [-0.92, 2.67, 14.22], [-2.76, 1.42, 14.87], [-2.75, 4.07, 15.25], [-0.92, 0.83, 16.12], [-0.92, 3.49, 16.55], [-2.77, 2.24, 17.09], [-2.78, 4.7, 17.71], [-0.92, 1.02, 18.45], [-0.92, 3.31, 18.89], [-2.86, 1.65, 19.53], [-2.94, 4.12, 19.91], [-8.32, 0.11, 6.91], [-8.32, 2.61, 7.37], [-10.17, 1.34, 7.68], [-10.17, 4.01, 8.23], [-8.32, 0.78, 9.16], [-8.32, 3.42, 9.47], [-10.17, 2.18, 10.12], [-10.17, 4.64, 10.71], [-8.32, 0.97, 11.39], [-8.32, 3.26, 11.75], [-10.17, 1.62, 12.58], [-10.17, 3.89, 12.96], [-8.32, 0.21, 13.61], [-8.32, 2.67, 14.22], [-10.18, 1.42, 14.87], [-10.19, 4.07, 15.25], [-8.32, 0.83, 16.05], [-8.33, 3.48, 16.46], [-10.18, 2.24, 17.09], [-10.17, 4.7, 17.71], [-8.31, 1.01, 18.31], [-8.27, 3.27, 18.75], [-10.09, 1.65, 19.53], [-10.0, 4.12, 19.91], [-10.63, 4.53, 31.55], [-9.24, 0.44, 30.67], [-7.86, 1.27, 29.67], [-7.86, 1.27, 27.7], [-7.85, 1.26, 25.69], [-10.65, 4.55, 24.73], [-9.24, 0.46, 23.78], [-9.28, 0.52, 21.67], [-2.31, 4.53, 31.55], [-0.92, 0.44, 30.67], [-10.63, 1.27, 29.67], [-10.63, 1.27, 27.7], [-10.62, 1.26, 25.7], [-2.3, 4.55, 24.73], [-0.93, 0.46, 23.77], [-0.93, 0.42, 20.86], [-0.92, 2.08, 31.55], [-10.63, 2.9, 30.67], [-9.24, 3.73, 29.67], [-9.25, 3.72, 27.7], [-9.24, 3.71, 25.7], [-0.93, 2.07, 24.74], [-10.65, 2.91, 23.78], [-10.66, 2.84, 21.68], [-5.08, 4.53, 31.55], [-3.7, 0.44, 30.67], [-2.31, 1.27, 29.67], [-2.31, 1.27, 27.7], [-2.32, 1.26, 25.7], [-5.09, 4.54, 24.72], [-3.71, 0.46, 23.78], [-3.67, 0.52, 21.67], [-3.7, 2.08, 31.55], [-2.31, 2.9, 30.67], [-0.92, 3.73, 29.67], [-0.93, 3.72, 27.7], [-0.93, 3.72, 25.7], [-3.7, 2.09, 24.72], [-2.3, 2.91, 23.78], [-2.29, 2.84, 21.68], [-7.86, 4.53, 31.55], [-6.47, 0.44, 30.67], [-5.08, 1.27, 29.67], [-5.09, 1.27, 27.7], [-5.09, 1.26, 25.69], [-7.86, 4.54, 24.72], [-6.47, 0.46, 23.78], [-6.47, 0.57, 21.71], [-6.47, 2.08, 31.55], [-5.08, 2.9, 30.67], [-3.7, 3.73, 29.67], [-3.7, 3.72, 27.7], [-3.7, 3.71, 25.7], [-6.47, 2.1, 24.71], [-5.08, 2.92, 23.71], [-5.07, 3.0, 21.49], [-9.24, 2.08, 31.55], [-7.86, 2.9, 30.67], [-6.47, 3.73, 29.67], [-6.47, 3.72, 27.7], [-6.47, 3.71, 25.69], [-9.24, 2.09, 24.72], [-7.87, 2.92, 23.71], [-7.88, 3.0, 21.49]], "largest_force_eV_per_A": 0.013}, "notes_on_the_results": {"warnings": ["The crystals have begun to react or mix, and the values include that. These atoms have lost at least half of their shortest bonds to their own crystal, and are bonded to the other: 1 Pt of PtCoO₂ (from O to Si)."]}, "run_times": ["structure search with the learned potential PET-MAD and D3 (136 atoms): 551 s on 16 vCPUs (AMD EPYC).", "r²SCAN+rVV10 relaxation of a slab in our DFT code, 7 runs (64 to 136 atoms): 74 to 613 s each on 16 vCPUs (Intel Xeon).", "r²SCAN+rVV10 single point of a slab in our DFT code, 7 runs (64 to 136 atoms): 63 to 696 s each on 16 vCPUs (Intel Xeon)."]}